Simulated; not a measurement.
{"formula": "LiMg(NH3)2(BH4)3", "space_group": "P6_3/m", "property": "spin–orbit splittings at the band edges", "method": {"name": "r²SCAN with spin–orbit coupling", "program": "dft", "known_error": "In our tests on 11 semiconductors with no atom heavier than tellurium, r²SCAN's split-off energies were typically 5% under the measured ones (in Carrier and Wei, arXiv:cond-mat/0403409), while its gaps are usually too narrow, and its spin splittings have had only one test against measurement (Sakano et al., arXiv:1205.3005)."}, "notes": ["The bands, and so the gap, were made self-consistent with spin–orbit coupling, with no atom moved.", "The crystal has an inversion, which with time reversal keeps every level twofold, so no band's spins are split.", "The remaining notes are on the crystal's structure and ground state.", "The gap in r²SCAN is typically 20 to 30% too narrow, by our tests."], "values": {"r²SCAN_gap_without_the_coupling_eV": 6.99, "r²SCAN_gap_with_the_coupling_eV": 6.99, "valence_top_at": "Γ", "conduction_bottom_at": "Γ", "valence_spin_splitting_meV": 0, "valence_spin_splitting_coefficient_α_eV_Å": 0, "conduction_spin_splitting_meV": 0, "conduction_spin_splitting_coefficient_α_eV_Å": 0}, "structure": {"cell": {"a": 7.778, "c": 7.845}, "sites": [["Li", "2b", 0, 0, 0], ["Mg", "2c", "1/3", "2/3", 0.25], ["B", "6h", 0.0567, 0.3061, 0.25], ["N", "4f", "1/3", "2/3", 0.5205], ["H", "6h", 0.0313, 0.4496, 0.25], ["H", "6h", 0.1247, 0.7674, 0.25], ["H", "12i", 0.0221, 0.7881, 0.6216], ["H", "12i", 0.227, 0.6921, 0.5698]], "relaxed_in": "r²SCAN", "starting_structure": "a calculated one from the Open Quantum Materials Database"}, "ground_state": {"method": "r²SCAN", "program": "dft", "energy_above_hull_meV_per_atom": 0, "magnetic_order": "none"}, "notes_on_the_results": {"notes": ["Without the coupling, neither edge is a threefold level that lies clear of the other bands, so no split-off energy is given.", "The remaining notes are on the crystal's structure and ground state.", "The crystal's relaxation began in space group P6_3 with 50 atoms in the primitive cell, and ended within 0.03 Å of the higher symmetry of space group P6_3/m."]}, "run_times": {"this_property": ["r²SCAN+SOC single point with band energies (50 atoms, 3×3×3 k-mesh, with a search for the band edges over many further k-points): 13 s on 16 vCPUs (AMD EPYC)."]}}